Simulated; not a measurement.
{"material": "Pd(111) on La-ended La₂SiO₅(010) (X1 oxyorthosilicate structure)", "family": "metal films on oxides and halides", "design": {"metal": "Pd(111)", "substrate": "La2SiO5(010):La"}, "interface": "Pd(111) on La-ended La₂SiO₅(010) (X1 oxyorthosilicate structure)", "metal_structure": "fcc", "model": "A clean film on a clean face, at 0 K. It is strained to a common cell with at least six of its atoms to a layer, and never to a smaller one or a multiple of that, even where the two lattices match, so it usually meets the face at many different sites. The work of adhesion is the work to part them, or twice the metal's surface energy if that is less. The contact angle follows from it by the Young–Dupré equation.", "method": "r²SCAN+rVV10 with PAW at 450 eV, in the DFT code. The learned potential PET-MAD searched for the face's reconstruction and the film's placing, and DFT relaxed the lowest that it found, with the ceramic's lower half held and the film's outer layers rigid. There is no dipole correction. Each material's crystal and surface energy, and an insulator's band edges, were calculated once beforehand, and aren't among this design's timed runs.", "check_against_measurements": {"summary": "The work of adhesion was compared with published wetting, mostly read at second hand (Harding 1970, Ogino 1973, Li 1992, Gladkikh 2015, and others). Nearly all is of liquid drops, whose works were divided by 0.78, the median ratio of the liquids' measured tensions to the calculated surface energies. On 46 pairs, changes were 0.73 J/m² off, against 0.84 for predicting none, but changes of substrate alone were no better than predicting none, and Fe, Co and Ni on silica came out about 1 J/m² too low. So the least change is supported only for a change of metal. A single contact angle, fitted to all pairs, does better, at 0.60. Pairs that reacted in the laboratory were left out, though some are allowed here, such as Ti on MgO. The angle was not scored, and the height and the barrier are unchecked. Three pairs that were found later, on Y₂O₃ and BaTiO₃, were missed by 0.4 to 0.6 J/m², and leave those figures nearly as they are. Only 16 of the listed crystals were compared, so the rest are unchecked, as are films of Sb, Bi and compounds.", "properties": {"work of adhesion": {"bar": "missed, with an error in a change of 0.73 J/m² where at most 0.45 was allowed, and 73% of signs right where 80% were needed", "least_change_taken_as_resolved": "0.8 J/m²"}}, "failed": {"a work of adhesion's change between two substrates": "an error in a change of 0.68 J/m², against a bar of 0.45 and 0.60 for predicting no change"}}, "known_limit": "The work to part is the strained film's, while the metal's surface energy is the unstrained one. The contact angle, the cap on the work of adhesion and any interface energy therefore mix the two, and may be biased where the strain changes the film's area by over 5%, as it does in this cell. The size of that bias wasn't calculated.", "warnings": ["This face's ending names its highest atoms, or an ionic crystal's highest cation, which needn't make up its whole outer plane."], "work_of_adhesion_J_per_m2": 1.08, "work_to_part_J_per_m2": 1.08, "work_to_part_before_sides_relax_J_per_m2": 1.36, "work_to_part_by_PET_MAD_J_per_m2": 0.78, "given_back_as_sides_relax_J_per_m2": {"film": 0.12, "ceramic": 0.15}, "contact_angle_degrees": 115, "metal_surface_energy_J_per_m2": 1.89, "ceramic_surface_energy_mean_of_both_faces_J_per_m2": 1.41, "first_layer_above_highest_ceramic_atom_angstrom": 2.27, "first_layer_to_nearest_ceramic_atom": {"Pd–La": {"least_angstrom": 2.69, "mean_angstrom": 3.42, "film_atoms": 10, "film_atoms_near_the_least": 2, "near_means_within_angstrom": 0.35}, "Pd–O": {"least_angstrom": 2.07, "mean_angstrom": 3.03, "film_atoms": 10, "film_atoms_near_the_least": 3, "near_means_within_angstrom": 0.35}, "Pd–Si": {"least_angstrom": 4.54, "mean_angstrom": 5.44, "film_atoms": 10, "film_atoms_near_the_least": 1, "near_means_within_angstrom": 0.35}}, "in_the_top_angstrom_of_a_cell_of_the_bare_face": "2 La and 4 O", "area_angstrom2": 61.9, "film_principal_strains": [-0.0215, -0.0351], "angle_as_laid_between_film_shortest_in_plane_bond_and_face_shortest_repeat_degrees": 19.3, "k_mesh": [4, 3, 1], "electron_barrier_with_HSE06_edges_eV": 3.2, "ceramic_HSE06_gap_on_its_mesh_eV": 6.28, "barrier_range_over_the_middle_atoms_eV": 0.72, "barrier_definition": "The bulk's HSE06 conduction edge, lined up on the electrostatic potential at the slab's middle atoms, less the slab's r²SCAN+rVV10 Fermi level. The range is the span of those atoms' line-ups. That span is between single sites of a thin, relaxed slab, and isn't the mean's error. In 173 test designs the innermost atoms alone moved the mean by at most about 0.25 eV.", "bulk_HSE06_and_r2SCAN_edges_seconds_on_16_CPUs": 377, "crystals": ["La₂SiO₅ is indexed in P21/c, with a = 9.288 Å, b = 7.463 Å, c = 7.031 Å, β = 108.5°, as DFT relaxed it. It started from the Materials Project's entry mp-5152, which PET-MAD relaxed first."], "structure_relaxed_by_PET_MAD": {"cell_angstrom": [[7.031, 0.0, 0.0], [2.953, 8.806, 0.0], [0.0, 0.0, 34.539]], "elements": ["La", "O", "O", "La", "O", "O", "La", "O", "O", "La", "Si", "O", "O", "O", "O", "Si", "La", "O", "O", "La", "O", "O", "La", "O", "O", "La", "Si", "O", "O", "O", "O", "Si", "La", "O", "O", "La", "O", "O", "La", "O", "O", "La", "Si", "O", "O", "O", "O", "Si", "La", "O", "O", "La", "O", "O", "La", "O", "O", "La", "Si", "O", "O", "O", "O", "Si", "Pd", "Pd", "Pd", "Pd", "Pd", "Pd", "Pd", "Pd", "Pd", "Pd", "Pd", "Pd", "Pd", "Pd", "Pd", "Pd", "Pd", "Pd", "Pd", "Pd", "Pd", "Pd", "Pd", "Pd", "Pd", "Pd", "Pd", "Pd", "Pd", "Pd", "Pd", "Pd", "Pd", "Pd", "Pd", "Pd", "Pd", "Pd", "Pd", "Pd"], "positions_angstrom": [[3.352, 4.632, 19.76], [5.605, 5.602, 19.865], [1.371, 3.211, 19.758], [5.374, 7.91, 19.59], [4.195, 0.586, 18.741], [3.079, 7.14, 19.864], [8.902, 7.666, 17.971], [4.606, 3.249, 18.092], [2.08, 5.334, 17.885], [6.941, 4.282, 18.403], [4.448, 1.698, 17.61], [6.701, 6.814, 17.535], [4.301, 7.803, 17.273], [5.788, 1.202, 16.794], [3.258, 1.756, 16.459], [5.511, 7.017, 16.434], [3.024, 4.205, 16.078], [7.796, 3.355, 16.1], [5.109, 5.519, 15.938], [1.001, 0.976, 15.763], [9.278, 7.965, 15.104], [5.85, 7.964, 15.166], [4.509, 0.955, 14.378], [1.85, 5.436, 14.243], [4.334, 3.338, 14.202], [6.551, 4.312, 14.322], [9.071, 7.007, 13.83], [6.708, 1.798, 13.772], [2.146, 1.173, 13.519], [7.822, 7.573, 12.936], [3.274, 6.979, 12.745], [0.895, 1.774, 12.667], [3.38, 4.519, 12.341], [5.646, 5.406, 12.32], [8.11, 3.354, 12.268], [5.482, 7.832, 12.122], [4.041, 0.889, 11.376], [0.614, 0.857, 11.379], [9.002, 7.651, 10.564], [4.752, 3.325, 10.448], [2.148, 5.282, 10.501], [6.888, 4.609, 10.467], [4.402, 1.766, 10.079], [6.78, 7.083, 9.864], [4.339, 7.59, 10.015], [5.58, 0.983, 9.232], [3.207, 1.915, 8.947], [5.432, 7.104, 8.93], [3.194, 4.381, 8.369], [7.787, 3.578, 8.479], [5.388, 5.584, 8.367], [0.941, 1.282, 8.968], [2.572, 6.842, 8.183], [5.32, 8.224, 7.728], [4.588, 0.858, 6.802], [2.102, 5.086, 6.354], [4.977, 3.192, 6.811], [6.723, 4.484, 6.644], [2.289, 6.706, 6.583], [7.289, 0.803, 6.786], [2.617, 0.568, 5.5], [7.977, 7.459, 6.141], [3.69, 7.233, 5.8], [4.414, 8.622, 6.276], [5.473, 6.012, 22.032], [7.435, 7.841, 22.113], [6.908, 10.466, 22.119], [9.954, 7.005, 21.967], [9.425, 9.612, 22.084], [5.971, 3.391, 22.147], [11.955, 8.754, 22.237], [11.418, 11.375, 21.707], [7.975, 5.192, 22.145], [10.471, 4.276, 22.401], [5.008, 4.563, 24.529], [6.973, 6.335, 24.451], [6.466, 8.96, 24.502], [9.48, 5.482, 24.517], [8.998, 8.091, 24.425], [8.452, 10.732, 24.466], [11.495, 7.185, 24.415], [10.959, 9.875, 24.454], [7.525, 3.681, 24.422], [12.955, 11.577, 24.507], [4.515, 3.092, 26.792], [6.512, 4.853, 26.792], [5.992, 7.495, 26.792], [9.029, 3.973, 26.792], [8.509, 6.615, 26.792], [7.988, 9.256, 26.792], [11.026, 5.734, 26.792], [10.506, 8.376, 26.792], [9.985, 11.018, 26.792], [12.502, 10.137, 26.792], [5.5, 6.028, 29.039], [7.496, 7.789, 29.039], [6.976, 10.43, 29.039], [10.014, 6.908, 29.039], [9.493, 9.55, 29.039], [6.02, 3.386, 29.039], [12.01, 8.669, 29.039], [11.49, 11.311, 29.039], [8.017, 5.147, 29.039], [10.534, 4.266, 29.039]]}, "structure_relaxed_by_DFT": {"cell_angstrom": [[7.031, 0.0, 0.0], [2.953, 8.806, 0.0], [0.0, 0.0, 34.539]], "elements": ["La", "O", "O", "La", "O", "O", "La", "O", "O", "La", "Si", "O", "O", "O", "O", "Si", "La", "O", "O", "La", "O", "O", "La", "O", "O", "La", "Si", "O", "O", "O", "O", "Si", "La", "O", "O", "La", "O", "O", "La", "O", "O", "La", "Si", "O", "O", "O", "O", "Si", "La", "O", "O", "La", "O", "O", "La", "O", "O", "La", "Si", "O", "O", "O", "O", "Si", "Pd", "Pd", "Pd", "Pd", "Pd", "Pd", "Pd", "Pd", "Pd", "Pd", "Pd", "Pd", "Pd", "Pd", "Pd", "Pd", "Pd", "Pd", "Pd", "Pd", "Pd", "Pd", "Pd", "Pd", "Pd", "Pd", "Pd", "Pd", "Pd", "Pd", "Pd", "Pd", "Pd", "Pd", "Pd", "Pd", "Pd", "Pd", "Pd", "Pd"], "positions_angstrom": [[3.344, 4.651, 19.721], [5.613, 5.57, 19.814], [1.349, 3.268, 19.764], [5.4, 7.839, 19.525], [4.2, 0.556, 18.74], [3.108, 7.144, 19.821], [8.909, 7.655, 17.914], [4.574, 3.234, 18.093], [2.083, 5.32, 17.862], [6.933, 4.264, 18.307], [4.455, 1.675, 17.612], [6.715, 6.798, 17.49], [4.323, 7.793, 17.248], [5.821, 1.207, 16.825], [3.276, 1.711, 16.448], [5.517, 6.995, 16.389], [3.039, 4.16, 16.062], [7.809, 3.33, 16.092], [5.126, 5.476, 15.952], [1.007, 0.954, 15.734], [9.245, 7.952, 15.136], [5.83, 7.926, 15.106], [4.514, 0.946, 14.353], [1.843, 5.422, 14.259], [4.337, 3.331, 14.185], [6.56, 4.3, 14.286], [9.065, 6.996, 13.845], [6.711, 1.794, 13.775], [2.147, 1.172, 13.519], [7.826, 7.57, 12.941], [3.282, 6.977, 12.778], [0.895, 1.774, 12.667], [3.38, 4.519, 12.341], [5.646, 5.406, 12.32], [8.11, 3.354, 12.268], [5.482, 7.832, 12.122], [4.041, 0.889, 11.376], [0.614, 0.857, 11.379], [9.002, 7.651, 10.564], [4.752, 3.325, 10.448], [2.148, 5.282, 10.501], [6.888, 4.609, 10.467], [4.402, 1.766, 10.079], [6.78, 7.083, 9.864], [4.339, 7.59, 10.015], [5.58, 0.983, 9.232], [3.207, 1.915, 8.947], [5.432, 7.104, 8.93], [3.194, 4.381, 8.369], [7.787, 3.578, 8.479], [5.388, 5.584, 8.367], [0.941, 1.282, 8.968], [2.572, 6.842, 8.183], [5.32, 8.224, 7.728], [4.588, 0.858, 6.802], [2.102, 5.086, 6.354], [4.977, 3.192, 6.811], [6.723, 4.484, 6.644], [2.289, 6.706, 6.583], [7.289, 0.803, 6.786], [2.617, 0.568, 5.5], [7.977, 7.459, 6.141], [3.69, 7.233, 5.8], [4.414, 8.622, 6.276], [5.453, 6.018, 22.064], [7.422, 7.832, 22.116], [6.892, 10.461, 22.117], [9.934, 6.989, 21.97], [9.403, 9.604, 22.08], [5.953, 3.396, 22.13], [11.94, 8.741, 22.201], [11.39, 11.355, 21.703], [7.958, 5.181, 22.123], [10.454, 4.256, 22.382], [5.001, 4.588, 24.498], [6.974, 6.356, 24.431], [6.454, 8.981, 24.465], [9.479, 5.51, 24.473], [8.987, 8.123, 24.408], [8.441, 10.753, 24.441], [11.488, 7.218, 24.402], [10.952, 9.909, 24.394], [7.512, 3.708, 24.406], [12.945, 11.599, 24.492], [4.514, 3.119, 26.755], [6.511, 4.88, 26.755], [5.99, 7.522, 26.755], [9.028, 4.0, 26.755], [8.508, 6.641, 26.755], [7.987, 9.283, 26.755], [11.025, 5.761, 26.755], [10.504, 8.403, 26.755], [9.984, 11.044, 26.755], [12.501, 10.164, 26.755], [5.498, 6.054, 29.001], [7.495, 7.816, 29.001], [6.974, 10.457, 29.001], [10.012, 6.935, 29.001], [9.492, 9.577, 29.001], [6.019, 3.412, 29.001], [12.009, 8.696, 29.001], [11.488, 11.338, 29.001], [8.015, 5.174, 29.001], [10.533, 4.293, 29.001]]}, "run_times": ["search of a film's placings with PET-MAD (104 atoms): 90 s on 16 vCPUs (AMD EPYC).", "r²SCAN+rVV10 relaxation of a slab, 5 runs (40 to 104 atoms): 64 to 414 s each on 16 vCPUs (AMD EPYC, Intel Xeon).", "r²SCAN+rVV10 levels of a slab (104 atoms): 105 s on 16 vCPUs (Intel Xeon)."]}